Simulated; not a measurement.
{"property": "adsorption energy", "adsorbate": "Zr(NMe2)4", "adsorbate_name": "tetrakis(dimethylamido)zirconium", "adsorbate_formula": "C8H24N4Zr", "surface": "bare TiN(100)", "series": ["Adsorption of compounds of Zr on bare TiN(100), changing the ligands", "Adsorption of the compounds M(NMe2)4 on bare TiN(100), changing the central atom M", "Adsorption of Zr(NMe2)4 on the metals, nitrides and oxides that meet in selective deposition, changing the surface"], "definition": "The energy of the slab with one adsorbate, less those of the relaxed clean slab and the free adsorbate, so that a negative one means binding. It has no zero-point, thermal or spin–orbit term.", "method": "Plane-wave PAW DFT, with a dipole correction and Gaussian smearing of 0.2 eV, extrapolated to none. r²SCAN+rVV10 relaxed the slabs at a cutoff of 570 eV with a shifted 2×2 mesh, and their energies are single points with a Γ-centred 3×3 mesh. rev-vdW-DF2 and vdW-DF2 each relaxed the lowest structure and its references again, with no search of its own (so a looser form may be lower in it) and with the slab scaled to its own lattice, at 510 eV (570 for vdW-DF2). The free adsorbate is in a box, at Γ with 0.01 eV of smearing, relaxed from a conformer that the learned potential OrbMol chose. The DFT code's cutoffs are the middle of a smooth edge, and its single points have its search for lower electronic states. The slab's runs have no spin.", "slab": "The slab was cut from the bulk crystal, with 4 atomic layers. The lowest 2 are held at the bulk's places. Its cell has 52 Ti and 52 N, and one adsorbate on one side, which is 0.86 per nm².", "search": "The learned potential PET-MAD with D3 and another learned potential proposed poses from 240 starts and 48 further moves. DFT took a few steps in 7 trials, and went on to relax 2. The search was for the whole molecule, and didn't look for its reactions, whose products may lie much lower. Starts were put in contact, so a barrier may lie between the gas and a structure here.", "known_errors": "Against 5 measured energies of small molecules on RuO₂, IrO₂ and TiN, r²SCAN+rVV10 failed our check. It missed them by 0.47 eV on average (41% of their mean), mostly binding too strongly. The other methods' errors in the energies were 31% in rev-vdW-DF2, 17% in vdW-DF2 and 36% in RPBE. None of those adsorbates had Zr. Against the RPA on its own structures, on Cu, Ru, Mo and TiN, r²SCAN+rVV10 bound molecules more strongly by 0.42 eV on average (44%, in 38 cases), and atoms and radicals by 0.45 eV (12%, in 17). rev-vdW-DF2 did so by 21% and 13%. In 70 random cases, two searches that were at least as thorough as this one differed by over 0.05 eV in five (by up to 1.2 eV, or about 50%), and in a sixth only one of them found a minimum with the molecule whole. So a lower structure is missed in a few per cent or more. In 25 cases, 1.3 to 2 times the area moved the energy by 0.02 eV on average (1%), and 0.19 at most. On ten metallic faces two more held layers moved CO's and O's energies by 0.06 eV on average (2%), and by 0.13 at most. ", "adsorption_energy_eV": {"r²SCAN+rVV10": -3.18, "rev-vdW-DF2": -2.68, "vdW-DF2": -2.0}, "agreement": "The 3 functionals agree on the sign. They span 1.18 eV, or 37% of r²SCAN+rVV10's value.", "log10_of_the_desorption_rate_per_s": {"about": "Only an estimate, which takes the binding energy for the barrier. Its prefactor of 1e16 per second is assumed, and could be off by two or three powers of ten. Each 0.1 eV of error in the energy is about another, and r²SCAN+rVV10 mostly binds too strongly, so the true rate is probably higher, and may lie outside the range. A reaction may come first.", "150 °C": {"r²SCAN+rVV10": -22, "range_over_the_functionals": [-22, -8]}, "300 °C": {"r²SCAN+rVV10": -12, "range_over_the_functionals": [-12, -2]}}, "in_r²SCAN+rVV10": {"geometry": {"about": "A bond here is a distance within 0.4 Å of the sum of two covalent radii, or 0.3 Å with H.", "binding": "Its Zr is bonded to 1 N of the surface; 3 of its N are each bonded to 1 Ti of the surface.", "bonds_to_the_surface": {"adsorbate Zr (which had bonds to 4 N) to surface N (which had bonds to 5 Ti)": {"ang": [2.34], "bond_index_ICOBI": [0.44]}, "adsorbate N (which had bonds to 2 C and 1 Zr) to surface Ti (which had 5 N among its neighbours)": {"ang": [2.28, 2.29, 2.35], "bond_index_ICOBI": [0.36, 0.35, 0.29]}}, "height_of_its_lowest_N_over_the_outermost_N_and_Ti_ang": 2.33, "its_most_changed_bonds_free_and_adsorbed_ang": {"Zr–N": [[2.058, 2.224], [2.059, 2.214], [2.058, 2.143], [2.058, 2.118]], "C–N": [[1.443, 1.466], [1.443, 1.461], [1.443, 1.458], [1.448, 1.461]], "C–H": [[1.092, 1.107], [1.098, 1.086], [1.101, 1.109], [1.097, 1.091]]}, "largest_move_in_the_slab_but_for_H_ang": {"Ti": 0.17}, "shortest_distance_to_its_periodic_images_ang": 2.85}, "parts_of_the_energy_eV": {"straining_the_slab": 0.61, "straining_the_adsorbate": 1.69, "between_its_periodic_images_without_the_slab": -0.04, "joining_the_two_in_those_shapes": -5.44}, "rVV10's_term_within_the_whole_eV": -1.27, "bader_charges_e": {"net_on_the_adsorbate's_atoms": -0.29, "at_its_closest_bonds_before_and_after": {"adsorbate Zr (which had bonds to 4 N)": [2.36, 2.27], "surface N (which had bonds to 5 Ti)": [-1.78, -1.89], "adsorbate N (which had bonds to 2 C and 1 Zr)": [-1.26, -1.24], "surface Ti (which had 5 N among its neighbours)": [1.84, 1.9]}}, "dipole_of_the_free_adsorbate_debye": 0.03, "work_function_clean_and_covered_eV": [2.78, 2.44], "d_band_centre_of_the_clean_site_from_the_fermi_level_eV": {"Ti": 0.83}, "other_relaxed_structures": [{"binding": "Its Zr is bonded to 1 N of the surface; 2 of its N are each bonded to 1 Ti of the surface.", "closest_bonds": ["adsorbate Zr (which had bonds to 4 N) to surface N (which had bonds to 5 Ti), 2.16 Å", "adsorbate N (which had bonds to 2 C and 1 Zr) to surface Ti (which had 5 N among its neighbours), 2.23 Å"], "energy_from_the_same_zero_eV": -3.06}], "structure": {"about": "In Å, from the slab's nearest atom, with z along the outward normal.", "cell_ang": [[10.77, 0.0, 0.0], [0.0, 10.77, 0.0], [0.0, 0.0, 30.0]], "adsorbate": ["Zr -0.11 -2.26 2.40", "C -3.09 -1.53 2.66", "N -2.22 -2.63 2.25", "C -2.87 -3.87 2.66", "H -4.08 -1.62 2.17", "H -3.29 -1.54 3.74", "H -2.66 -0.56 2.40", "H -2.85 -4.01 3.75", "H -2.39 -4.73 2.20", "H -3.93 -3.86 2.35", "C 1.65 -0.01 2.79", "N 0.29 -0.09 2.26", "C -0.51 0.89 2.99", "H 1.65 0.00 3.89", "H 2.26 -0.87 2.46", "H 2.19 0.88 2.43", "H -1.52 0.96 2.57", "H -0.07 1.89 2.90", "H -0.59 0.64 4.06", "C -1.17 -2.38 5.49", "N -0.10 -2.30 4.51", "C 1.16 -2.28 5.22", "H -2.14 -2.42 5.02", "H -1.16 -1.52 6.18", "H -1.06 -3.28 6.12", "H 2.01 -2.21 4.53", "H 1.23 -1.42 5.91", "H 1.31 -3.18 5.83", "C 2.45 -4.20 2.75", "N 1.08 -4.13 2.26", "C 0.35 -5.21 2.93", "H 3.05 -3.35 2.42", "H 2.49 -4.26 3.84", "H 2.97 -5.11 2.37", "H -0.67 -5.27 2.57", "H 0.83 -6.18 2.70", "H 0.33 -5.08 4.02"], "nearest_atoms_of_the_slab": ["Ti 0.00 0.00 0.00", "Ti 0.83 -4.21 -0.01", "N 0.37 -2.12 0.11", "Ti -1.78 -2.54 -0.06", "Ti -4.21 -0.85 -0.18", "N -1.29 -4.62 -0.02", "N -2.13 -0.44 -0.03", "N 2.88 -3.77 -0.08", "N 2.06 0.39 -0.07", "Ti -3.37 -5.03 -0.18", "N -3.81 -2.95 -0.09", "Ti 3.30 -5.84 -0.18", "N 1.22 -6.26 -0.02", "Ti 2.50 -1.68 -0.17", "N -0.45 2.05 -0.02", "Ti -2.52 1.62 -0.17", "Ti -0.87 -6.67 -0.17", "N -6.25 -1.28 0.00", "Ti 1.63 2.46 -0.18", "N -5.42 -5.42 -0.01", "Ti -5.83 -3.35 -0.20", "Ti 4.11 0.80 -0.19", "N -2.94 -7.08 -0.01", "N 3.70 2.86 -0.02", "N -4.59 1.21 -0.01"]}}, "as_the_other_functionals_relaxed_it": {"rev-vdW-DF2": {"lattice_longer_by_percent": 0.1, "bond_from_its_Zr_to_N_ang": 2.35}, "vdW-DF2": {"lattice_longer_by_percent": 2.5, "bond_from_its_Zr_to_N_ang": 2.41}}, "orbital_levels_from_the_vacuum_eV": {"about": "An empty level within 1.2 eV of the vacuum is left out.", "r²SCAN+rVV10": {"free_adsorbate": {"highest_filled": -4.71}}}, "runs_below": "They are those on the slab with its adsorbate, and any that ran out of memory. The references' had like inputs, and are left out with their warnings. The first steps were stopped after six on purpose, which the DFT code can call a failure.", "run_times": ["run in the DFT code that needed more memory: 66 s on 8 vCPUs (AMD EPYC).", "relaxations with a learned potential, and not DFT (141 atoms): 79 s on one shared H100.", "search for poses with the learned potential PET-MAD-S 1.6.0 and D3 (141 atoms): 2,513 s on 16 vCPUs (AMD EPYC).", "r²SCAN+rVV10 first steps from several poses in the DFT code, 2 runs (141 atoms): 859 to 1,746 s each on 8 vCPUs (AMD EPYC).", "r²SCAN+rVV10 relaxation, 2 runs (141 atoms): 127 to 257 s each on 8 vCPUs (AMD EPYC).", "r²SCAN+rVV10 single point, 2 runs (141 atoms): 256 to 444 s each on 16 vCPUs (AMD EPYC).", "rev-vdW-DF2 relaxation (141 atoms): 561 s on 8 vCPUs (AMD EPYC).", "rev-vdW-DF2 single point (141 atoms): 134 s on 16 vCPUs (AMD EPYC).", "vdW-DF2 relaxation (141 atoms): 538 s on 8 vCPUs (AMD EPYC).", "vdW-DF2 single point (141 atoms): 80 s on 16 vCPUs (AMD EPYC)."]}